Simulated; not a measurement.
{"formula": "EuF2", "space_group": "Fm-3m", "property": "the elastic constants, and the bulk, shear and Young's moduli", "method": {"name": "small strains, starting from the crystal as relaxed in vdW-DF-cx", "program": "VASP 6.6.1", "run_in": "vdW-DF-cx", "as_run": ["VASP strained the relaxed crystal, in vdW-DF-cx."], "in_general": "The cell is strained slightly along each independent direction, its atoms are relaxed, and the elastic constants are read from the stresses, in the ground state's own method and magnetic order. The moduli are Hill's means for a dense polycrystal at 0 K. They say how a perfect crystal gives at first, and nothing of when it yields or breaks. Our DFT code, VASP or ABINIT gives the forces and stresses, and our own scripts fit the constants to them. Outside our DFT code they also relax the atoms, and they correct VASP's stress for its cutoff.", "caveats": ["The ground state's runs didn't search the filling of the open d or f shell, so a state of lower energy, perhaps with a gap, may have been missed."]}, "notes": ["VASP strained the relaxed crystal, in vdW-DF-cx."], "structure": {"cell": {"a": 5.791}, "sites": [["Eu", "4a", 0, 0, 0], ["F", "8c", 0.25, 0.25, 0.25]], "relaxed_in": "vdW-DF-cx", "starting_structure": "a measured one from the Crystallography Open Database"}, "values": {"bulk_modulus_in_GPa": 72, "shear_modulus_in_GPa": 30, "Young's_modulus_in_GPa": 80}, "notes_on_the_results": {"notes": ["Elastic constants in GPa (atoms relaxed under strains of about 2%): C₁₁ = 116, C₁₂ = 50.6, C₄₄ = 29.0.", "A polycrystal, by Hill's mean: bulk modulus 72.3 GPa, shear modulus 30.4 GPa, Young's modulus 80.0 GPa, Poisson's ratio 0.32."]}, "run_times": {"this_calculation": ["The learned potential PET-OMat, finite-difference Hessian to precondition DFT's relaxation, 3 runs (3 atoms): 1 to 7 s each on 4 vCPUs (Intel Xeon), summing to 15 s.", "VASP, vdW-DF-cx relaxation in a fixed cell for the elastic constants, 3 runs (3 atoms, 18×18×18 k-mesh, spin-polarised): from 1.8 min (1 step) to 11 min (2 steps) on 16 vCPUs, summing to 24 min.", "Together these used 6.5 vCPU-hours."]}}